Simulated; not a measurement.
{"formula": "WMo", "space_group": "P2_1/m", "property": "orbital make-up of the electronic states", "method": {"name": "r²SCAN, with Löwdin's projections of the states", "program": "our DFT code", "known_error": "In our tests on 61 crystals, our DFT code and VASP agreed within 0.05 eV on a centre and 1 point on a share nine times in ten, but another choice of orbitals often changes a share by 10 to 60% of itself, and typically moves a centre by 0.1 eV, or by 0.3 for an early metal's d and 0.7 for a metal's p."}, "notes": ["Our DFT code projects the states on free atoms' orbitals, made orthogonal by Löwdin's method, and our own script averages over energy, so counts and shares are approximate.", "A shell's centre is the mean energy of the middle 80% of its filled states, over all its element's atoms, and its marks are the means around their 10% and 90% points. Its count includes its share of the bonds, so a formally empty shell has one too.", "Energies are from the Fermi level, and states are counted down to −17 eV. A shell may have gaps between its marks, so its centre is a mean and needn't be a level. Weight in a distant band can pull a mark far out, and the centre too.", "Densities of states are of both spins, and are converged to about 5%, except beside narrow peaks and in dips. Those at the Fermi level are averaged over about 0.1 eV, so beside a steep edge they take in its tail.", "The rest of the states lies in shells that aren't named, such as most elements' outer s, or in no orbital, as between the atoms. Most metals' empty p shells aren't projected on, so their neighbours' counts and shares take in part of that weight.", "These states are calculated without spin–orbit coupling, which would split W 5d."], "values": {"filled_shells": {"W 5d": {"electrons_per_atom": 4.9, "centre_eV": -3.15, "lower_mark_eV": -5.2, "upper_mark_eV": -1.2}, "Mo 4d": {"electrons_per_atom": 5.2, "centre_eV": -3.08, "lower_mark_eV": -5.1, "upper_mark_eV": -1.2}}, "states_at_the_fermi_level_per_eV_per_atom": 0.46, "mean_states_per_eV_per_atom_in_ranges_from_the_fermi_level": {"−1.5 to 0 eV": 0.49, "−0.3 to 0 eV": 0.44, "0 to 0.3 eV": 0.55, "0 to 1.5 eV": 0.81}, "shares_at_the_fermi_level_percent": {"Mo 4d": 47, "W 5d": 40, "the rest": 14}, "states_at_the_fermi_level_per_eV_per_atom_of_its_element": {"W 5d": 0.37, "Mo 4d": 0.43}}, "structure": {"cell": {"a": 2.737, "b": 4.468, "c": 5.242, "beta": 100.05}, "sites": [["W", "2e", 0.1273, 0.25, 0.375], ["Mo", "2e", 0.6233, 0.25, 0.8746]], "relaxed_in": "r²SCAN", "starting_structure": "a calculated one from the Alexandria database"}, "ground_state": {"method": "r²SCAN", "program": "our DFT code", "energy_above_hull_meV_per_atom": 8, "magnetic_order": "none"}, "notes_on_the_results": {"notes": ["Within 1.5 eV of the Fermi level the density of states, per eV and atom and averaged over about 0.1 eV, is highest (1.09) at the upper end of that range. Within 1.5 eV of the Fermi level it is lowest (0.36) at −0.65 eV.", "The remaining notes are on the crystal's structure and ground state.", "The crystal lies 8 meV per atom above another structure of this formula, one from OQMD in space group Pm-3m."]}, "run_times": {"this_property": ["Our DFT code, r²SCAN single point with density of states (4 atoms, 728 k-points, 4,680-point k-mesh for the density of states): 15 s on 16 vCPUs (AMD EPYC)."]}}